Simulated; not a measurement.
{"formula": "RbSn4S8", "space_group": "C2/m", "property": "Mössbauer parameters", "of": {"nucleus": "119Sn"}, "method": {"name": "r²SCAN+rVV10", "program": "dft", "known_error": "In our tests its isomer shifts missed 27 measured ones by 0.12 mm/s on average, and its splittings were typically a quarter off, and too large for tin(II)."}, "notes": ["The parameters are for atoms at rest. Velocities are for the γ ray of 23.87 keV. The splitting has the sign of eQVzz, for the excited level's tabulated quadrupole moment Q of −132 mb (Stone, IAEA, INDC(NDS)-0833, 2021). A site's number counts its element's sites in the structure's order.", "The isomer shift is against CaSnO₃ or SnO₂, from the density at the nucleus by a straight line that is fitted to the measured shifts of 27 sites. How well it ranks similar crystals hasn't been tested.", "Spin–orbit coupling is left out, which can move the gradients at and beside Sn. In our tests it moved some heavy elements' by next to nothing, and Bi's in Bi₂Se₃ by over half.", "Where the asymmetry is near 1, the signs and Vzz's axis say little."], "values": {"sites": {"Sn1": {"isomer_shift_mm_per_s": 1.49, "quadrupole_splitting_mm_per_s": -0.11, "Vzz_1e21_V_per_m2": 1.27, "asymmetry": 0.42, "Vzz_axis": "at 30° to its shortest bond (to S)"}, "Sn2": {"isomer_shift_mm_per_s": 1.47, "quadrupole_splitting_mm_per_s": -0.1, "Vzz_1e21_V_per_m2": 1.07, "asymmetry": 0.87, "Vzz_axis": "at 50° to its shortest bond (to S)"}}, "mean_isomer_shift_mm_per_s": 1.48}, "structure": {"cell": {"a": 12.807, "b": 7.386, "c": 10.338, "beta": 127.7}, "sites": [["Rb", "2a", 0, 0, 0], ["Sn", "4h", 0, 0.2526, 0.5], ["Sn", "4i", 0.2538, 0, 0.506], ["S", "4i", -0.0032, 0, 0.3235], ["S", "4i", 0.4923, 0, 0.3168], ["S", "8j", 0.2443, 0.2481, 0.3195]], "relaxed_in": "r²SCAN+rVV10", "starting_structure": "a calculated one from the Alexandria database"}, "ground_state": {"method": "r²SCAN+rVV10", "program": "dft", "energy_above_hull_meV_per_atom": 24, "magnetic_order": "none"}, "notes_on_the_results": {"notes": ["By Löwdin's projections, Sn1's valence shell holds 1.26 s and 1.94 p electrons, of which the p orbital along the axis of Vzz holds 0.64 electrons, and the two across it 0.65 each on average; Sn2's valence shell holds 1.26 s and 1.95 p electrons, of which the p orbital along the axis of Vzz holds 0.65 electrons, and the two across it 0.65 each on average. These counts move charge from anions to cations, so they compare only between sites with like neighbours, and to about 0.03 electron. In our tests an imbalance of under 0.2 electron followed the gradient poorly. In a few test crystals an s electron was worth about +3.6 mm/s of shift, and a p electron −0.4.", "The remaining notes are on the crystal's structure and ground state.", "The ground state's Fermi level lies about 0.4 eV above a gap of about 1.8 eV, with 1 electron between them for every 13 atoms."]}, "run_times": {"this_property": ["r²SCAN+rVV10 single point with electric field gradients, 2 runs (13 atoms): 10 s (245 k-points) and 13 s (486 k-points) on 16 vCPUs (AMD EPYC).", "r²SCAN+rVV10 single point (13 atoms, 245 k-points): 12 s on 16 vCPUs (AMD EPYC).", "Together these used 9.3 vCPU-minutes."]}}